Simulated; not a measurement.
{"formula": "CoPt3", "space_group": "Pm-3m", "property": "phonon-limited electrical resistivity", "method": {"name": "Harmonic phonons and their coupling to each spin's electrons by linear response in PBEsol, without spin–orbit coupling, and then the Boltzmann equation with the spins held in the ground state's order, whose result our own script scales to the converged plasma energies", "program": "dft", "known_error": "It leaves out magnons and disorder of the spins, and in our tests it gave 0.24 to 0.79 times the measured resistivities of seven magnets that are ordered at 300 K, and Fe's current a polarisation of 21%, against 77% measured in a film (arXiv:2412.20531)."}, "notes": ["The mesh of phonons stands for a supercell 13 Å wide.", "The current is shared between the spins by Ziman's formula, as if only phonons scattered, and no collision flipped a spin.", "Magnons and disorder of the spins are left out. They add to the resistivity and mix the two spins' currents, the more so the nearer the ordering temperature is, which isn't calculated here. Spin–orbit coupling, which mixes the spins, is left out too, and may matter with Pt.", "A magnet's phonons are interpolated plainly, with no correction from the mesh for the Fermi surface, which can put λ a fifth or more off.", "These numbers are for spins that are held in order, which can itself make directions differ. If the real crystal orders only below 300 K, or not at all, then at 300 K its current isn't polarised, and any disordered moments may scatter more than the phonons do.", "It's in PBEsol since the DFT code's linear response in r²SCAN doesn't take magnets.", "The remaining notes are on the crystal's structure and ground state.", "r²SCAN can give a metal moments that are too large, or that the real one lacks, and can choose the wrong order."], "caution": "Some of these results are doubtful; see the notes after them.", "values": {"resistivity_300K_microohm_cm": 7.7, "current_weighted_mean_free_path_300K_nm": 12, "currents_spin_polarisation_towards_the_majority_percent": 31, "carriers_by_spin": {"majority": {"plasma_energy_eV": 5.0, "states_at_fermi_level_per_eV_per_atom": 0.44, "electron_phonon_coupling_lambda": 0.29, "transport_electron_phonon_coupling": 0.28}, "minority": {"plasma_energy_eV": 4.7, "states_at_fermi_level_per_eV_per_atom": 0.91, "electron_phonon_coupling_lambda": 0.4, "transport_electron_phonon_coupling": 0.47}}}, "structure": {"cell": {"a": 3.871}, "sites": [["Co", "1a", 0, 0, 0], ["Pt", "3c", 0, 0.5, 0.5]], "relaxed_in": "r²SCAN", "starting_structure": "a measured one from the Crystallography Open Database"}, "measured": ["The measured Curie temperature is 288 K (quoted by Galanakis and Şaşıoğlu, arXiv:1110.2156, 2011)."], "ground_state": {"method": "r²SCAN", "program": "dft", "energy_above_hull_meV_per_atom": 0, "magnetic_order": "ferromagnetic"}, "notes_on_the_results": {"notes": ["The values aren't for the structure given, but for the one to which it relaxes again in PBEsol, where its volume is 3.1% smaller. The moments within its atoms' spheres are 11% smaller than the ground state's, and its net moment is 2.77 μB per formula unit, against the ground state's 3.08.", "Any mean free path isn't scaled to the converged plasma energies, and its convergence wasn't checked. With an eighth of the points on the mesh for the Fermi surface, the resistivity differs by 1%. For any spin that carries much of the current, the full mesh's density of states is within 3% of the converged one. The phonons' own mesh wasn't refined.", "The remaining notes are on the crystal's structure and ground state.", "Learned potentials relaxed some other structures of this formula and put them higher, and DFT didn't calculate them, so one may still be lower."]}, "run_times": {"this_property": ["PBEsol single point (4 atoms, 256 k-points, spin-polarised): 4 s on 4 vCPUs (AMD EPYC).", "PBEsol relaxation, 2 runs (4 atoms, spin-polarised): 8 s (686 k-points, 5 steps) and 15 s (3,456 k-points, 4 steps) on 4 vCPUs (AMD EPYC).", "PBEsol DFPT electron–phonon coupling with its ground state and Boltzmann resistivity (4 atoms, 864 k-points, 32-point q-mesh, 16,384-point fine k- and q-mesh, spin-polarised): 13 min on 16 vCPUs (AMD EPYC).", "Together these used 3.6 vCPU-hours."]}}